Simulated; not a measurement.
{"formula": "Fe3RhN", "space_group": "Pm-3m", "property": "surface energy and work function", "of": {"face": "(1 1 0)", "termination": "half a plane of Fe, with FeRhN at 1.36 Å beneath it as cut"}, "method": {"name": "r²SCAN on a slab", "program": "dft", "known_error": "In our r²SCAN tests on four faces of Fe and Ni, work functions were 0.25 to 1.0 eV too low, and Fe's mean surface energy matched measurement; other magnets' are untested."}, "notes": ["The slab was started in the crystal's magnetic order, and no other was tried at the face.", "The surface stress is rough: in our test on one face of a metal, it went from 0.8 to 1.9 N/m with the mesh and the thickness.", "The moments are sizes, for each element's outermost atoms, however deep those lie. Each is within a sphere whose radius is about 0.4 of its atom's shortest bond, so a change in that bond at the face changes the value by that alone.", "The cut leaves half of one plane on each side, and a face that ends in a whole plane can have very different values.", "The cut breaks 28.8 Fe–Fe (2.71 Å), 28.8 Fe–Rh (2.71 Å) and 9.6 Fe–N (1.92 Å) bonds per nm², for the two new faces together.", "The slab is bare and stoichiometric. A learned potential (PET-OMat) chose its cut and starting positions, from which r²SCAN relaxed it. A reconstruction may have been missed, and no other thickness was tried.", "The remaining notes are on the crystal's structure and ground state.", "r²SCAN can give a metal moments that are too large, or that the real one lacks, and can choose the wrong order."], "caution": "The crystal's structure or ground state is in some doubt; see the notes after the results.", "structure": {"cell": {"a": 3.837}, "sites": [["Fe", "3c", 0, 0.5, 0.5], ["Rh", "1a", 0, 0, 0], ["N", "1b", 0.5, 0.5, 0.5]], "relaxed_in": "r²SCAN", "starting_structure": "a calculated one from the Materials Project", "slab": {"atoms": 40, "thickness_A": 10.9, "surface_cell": {"a": 5.43, "b": 7.67, "gamma": 90.0}}}, "values": {"surface_energy_J_per_m2": 2.2, "work_function_eV": 4.25, "tensile_surface_stress_averaged_over_directions_N_per_m": -0.3, "outer_atoms_move_out_from_slab_middle_A": {"Fe": -0.2}, "moment_within_spheres_of_topmost_atoms_μB": {"Fe": 2.89, "Rh": 1.12}, "their_moment_within_spheres_in_the_crystal_μB": {"Fe": 2.74, "Rh": 1.01}}, "ground_state": {"method": "r²SCAN", "program": "dft", "energy_above_hull_meV_per_atom": 42, "magnetic_order": "ferromagnetic"}, "notes_on_the_results": {"notes": ["Another cut of this face gives 2.11 J/m², as the mean of its two sides.", "Another cut of this face gives 2.12 J/m², as the mean of its two sides.", "The remaining notes are on the crystal's structure and ground state.", "The ground state leaves out spin–orbit coupling, which is strong on Rh, and can change or remove the moments, and with them the order and any gap."]}, "run_times": {"this_property": ["The learned potential PET-OMat, first guess at the structure, which DFT may not use (5 atoms): 12 s on 4 vCPUs (AMD EPYC).", "The learned potential PET-OMat, screening and relaxations of candidate slabs, 3 runs (at most 96 atoms): from 28 s (1 face) to 1.9 min (7 faces) on 16 vCPUs (AMD EPYC), summing to 3.0 min.", "r²SCAN relaxation in a fixed cell, 6 runs (spin-polarised, cell with vacuum): from 29 s (15 atoms, 100 k-points, 5 steps) to 4.5 min (50 atoms, 28 k-points, 8 steps) on 16 vCPUs (AMD EPYC), summing to 12 min.", "r²SCAN single point, 9 runs (spin-polarised): from 22 s (15 atoms, 225 k-points, cell with vacuum) to 3.1 min (50 atoms, 60 k-points, cell with vacuum) on 16 vCPUs (AMD EPYC), summing to 12 min.", "r²SCAN single point, 3 runs (5 atoms, spin-polarised): from 31 s (3,825 k-points) to 84 s (3,600 k-points) on 4 vCPUs (AMD EPYC), summing to 2.4 min.", "Together these used 7.4 vCPU-hours.", "These runs were for 6 cuts of its faces together."]}}